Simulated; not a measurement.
{"formula": "RbPrS2", "space_group": "R-3m", "property": "Seebeck coefficient against doping and temperature", "of": {"carriers": "electrons"}, "method": {"name": "Boltzmann equation at a constant relaxation time, on HSE06's bands without spin–orbit coupling, as our own script fitted them to its levels and r²SCAN's", "program": "Our DFT code and BoltzTraP2 26.3.1", "known_error": "In our only tests with gaps over 1 eV in r²SCAN, on three oxides and TiCoSb, whose gaps reach 2.2 eV, it fell short of all 14 measured coefficients, typically by a third. Those tests were with spin–orbit coupling."}, "notes": ["BoltzTraP2 interpolated the bands from 297 k-points that symmetry leaves distinct, and misses further points near the edges by about 2 meV.", "Each mass is that of one parabolic band with as many electrons and the same conductivity or Seebeck coefficient.", "The values without an axis are for grains of all orientations side by side.", "While one sign of carrier conducts, the coefficient depends on how the relaxation time changes with energy, and not on its length. The second set of values has scattering in proportion to the density of states, which in doped crystals missed measurements by more, nearly always falling short, and sometimes had the wrong sign.", "The highest power factor is sought among the dopings of 10¹⁷ to 10²¹ per cm³ that give the coefficient the carriers' own sign, and leave the Fermi level within 0.5 eV of the gap.", "Doping only moves the Fermi level in the static crystal's bands, which is crude at 10²¹ per cm³. Phonon drag and polarons are left out, and whether the crystal can be so doped or so heated isn't calculated.", "The remaining notes are on the crystal's structure and ground state.", "Pr is calculated as trivalent, with its 4f electrons held in the core, so their moment and levels are left out. Its PAW file is pslibrary's, regenerated with an added f projector that was set by agreement with VASP.", "The gap in r²SCAN+rVV10 is usually too narrow, but the 4f levels that are left out, above all Pr's and Tb's, can really lie inside a wide gap, and make the real one narrower still."], "caution": "Some of these results are doubtful; see the notes after them.", "values": {"net_doping_per_cm3": [1e+18, 1e+19, 1e+20, 1e+21], "seebeck_coefficient_microvolt_per_K": {"300 K": [-532, -335, -153, -42], "600 K": [-623, -425, -233, -81], "900 K": [-677, -479, -284, -115]}, "seebeck_coefficient_with_scattering_by_density_of_states_microvolt_per_K": {"300 K": [-481, -286, -114, -21], "600 K": [-572, -374, -186, -44], "900 K": [-623, -425, -232, -70]}, "seebeck_coefficient_by_axis_microvolt_per_K": {"a": {"300 K": [-532, -336, -154, -43], "600 K": [-625, -427, -235, -85], "900 K": [-681, -483, -288, -122]}, "c": {"300 K": [-530, -333, -151, -37], "600 K": [-617, -419, -226, -68], "900 K": [-664, -466, -270, -93]}}, "conductivity_over_relaxation_time_1e18_per_ohm_m_s": {"300 K": [0.051, 0.51, 5.0, 45], "600 K": [0.049, 0.49, 4.8, 44], "900 K": [0.047, 0.47, 4.6, 42]}, "conductivity_over_relaxation_time_by_axis_1e18_per_ohm_m_s": {"a": {"300 K": [0.057, 0.56, 5.6, 52], "600 K": [0.055, 0.55, 5.4, 51], "900 K": [0.053, 0.53, 5.3, 50]}, "c": {"300 K": [0.039, 0.39, 3.8, 31], "600 K": [0.037, 0.37, 3.6, 30], "900 K": [0.034, 0.34, 3.3, 27]}}, "fermi_level_above_the_conduction_band_bottom_eV": {"300 K": [-0.1, -0.03, 0.05, 0.25], "600 K": [-0.25, -0.12, 0.01, 0.24], "900 K": [-0.42, -0.24, -0.05, 0.22]}, "conductivity_mass_in_electron_masses": {"300 K": [0.56, 0.56, 0.56, 0.63], "600 K": [0.58, 0.58, 0.58, 0.64], "900 K": [0.6, 0.6, 0.61, 0.66]}, "seebeck_mass_in_electron_masses": {"300 K": [1.3, 1.3, 1.4, 1.4], "600 K": [1.4, 1.4, 1.4, 1.4], "900 K": [1.4, 1.4, 1.4, 1.4]}, "highest_power_factor_over_relaxation_time_1e10_W_per_m_K2_s": {"300 K": 12, "600 K": 32, "900 K": 58}, "doping_at_that_power_factor_per_cm3": {"300 K": 1e+20, "600 K": 4e+20, "900 K": 7e+20}, "seebeck_coefficient_at_that_power_factor_microvolt_per_K": {"300 K": -130, "600 K": -135, "900 K": -139}, "gap_of_these_bands_eV": 3.12}, "structure": {"cell": {"a": 4.229, "c": 22.899}, "sites": [["Rb", "3a", 0, 0, 0], ["Pr", "3b", 0, 0, 0.5], ["S", "6c", 0, 0, 0.2339]], "relaxed_in": "r²SCAN+rVV10", "starting_structure": "a measured one from the Crystallography Open Database"}, "ground_state": {"method": "r²SCAN+rVV10", "program": "our DFT code", "energy_above_hull_meV_per_atom": 0, "magnetic_order_without_4f_moments": "none"}, "notes_on_the_results": {"notes": ["The bands are r²SCAN's, corrected by a fit to HSE06's own levels at 56 k-points. Near the edges the fit misses a point that is left out of it by about 1 meV, on average.", "The bands have a gap of 3.12 eV, against a gap of 2.57 eV in r²SCAN. The 4f electrons of Pr are held in the core. That leaves out their moments, which would scatter the carriers, and their levels, which may lie in the gap and trap them.", "Within 0.3 eV of their bottom, the conduction bands have minima at the zone-boundary point k = (0, 0.5, 1) (3 valleys). Here k is in the reciprocal axes of the conventional cell. Valleys with a barrier of under 15 meV between them count as one.", "These bands leave out spin–orbit coupling, which our DFT code can't give with the PAW files that we made to hold 4f in the core. It would change the coefficient wherever it splits or moves a band's edge. In VASP's r²SCAN, the bands have a gap of 2.54 eV with it, and a gap of 2.59 eV without."]}, "run_times": {"this_property": ["Our DFT code, r²SCAN single point, 2 runs (4 atoms): 6 s (100 k-points) and 8 s (392 k-points) on 4 vCPUs (Intel Xeon).", "Our DFT code, r²SCAN single point with band energies, 6 runs (4 atoms, 100 k-points): from 4 s (bands at 8 k-points) to 11 s (bands at 163 k-points) on 4 vCPUs (Intel Xeon), summing to 42 s.", "Gaussian-process model of a hybrid's correction to the bands, 3 runs: 1 to 2 s each on 4 vCPUs (AMD EPYC), summing to 5 s.", "Our DFT code, HSE06 single point with band energies, 2 runs (4 atoms, 49 k-points, light settings): 83 s (bands at 20 k-points) and 97 s (bands at 28 k-points) on 16 vCPUs (Intel Xeon).", "BoltzTraP2, band interpolation and Boltzmann transport (4 atoms, 4 bands, 297 irreducible k-points): 5 s on 4 vCPUs (AMD EPYC).", "BoltzTraP2, band interpolation and search for valleys (4 atoms, 4 bands, 297 irreducible k-points): 4 s on 4 vCPUs (AMD EPYC).", "Together these used 53 vCPU-minutes."]}}